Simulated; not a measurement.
{"formula": "AgCuHgSiSe4", "space_group": "I-4", "property": "point defect", "of": {"defect": "N on Se's site"}, "method": {"name": "HSE06 supercell at one k-point, with the atoms held where r²SCAN left them after a search in PBEsol, and corrected for its size", "program": "VASP 6.6.1, with our DFT code for the band gap and the permittivities, and pydefect 0.10.1 for the correction", "known_error": "Only two deep acceptors' levels were checked, which were 0.06 and 0.13 eV deeper than measured."}, "notes": ["Only the nearest neighbours are listed, so longer bonds may be left out.", "The remaining notes are on the crystal's structure and ground state.", "r²SCAN puts Cu's and Ag's filled d levels too high, so such a compound's gap is typically 0.6 to 1.1 eV too narrow, and can close."], "caution": "Some of these results are doubtful; see the notes after them.", "structure": {"cell": {"a": 5.864, "c": 11.209}, "sites": [["Ag", "2a", 0, 0, 0], ["Cu", "2b", 0, 0, 0.5], ["Hg", "2c", 0, 0.5, 0.25], ["Si", "2d", 0, 0.5, 0.75], ["Se", "8g", 0.2034, 0.2641, 0.6251]], "relaxed_in": "r²SCAN", "starting_structure": "a calculated one from the Open Quantum Materials Database"}, "values": {"host_band_gap_eV": 0.85}, "ground_state": {"method": "r²SCAN", "program": "our DFT code", "energy_above_hull_meV_per_atom": 8, "magnetic_order": "none"}, "notes_on_the_results": {"notes": ["Charges from +3 to −1 were calculated, in a supercell of 48 atoms whose images lie 10.8 Å apart. There, at one mean-value k-point, away from Γ, VASP relaxed twelve defect structures with PBEsol, and then, with r²SCAN, the best at each charge that the defect held. A relaxation stops, often at its first step in the second functional, once it is predicted to gain under 4 meV more in the first or 8 meV in the second, and that gain is counted. One that runs out of steps may have up to 50 meV left. The size correction (after Kumagai and Oba) uses a static permittivity of 11.9 to 18.4 by axis, from our DFT code's perturbation theory with r²SCAN. That functional gives this crystal a direct gap of only 0.17 eV, so the permittivity is a rough one, from a coarse k-mesh that avoids the points of high symmetry.", "VASP then ran HSE06 on four of the defect's structures and on the perfect cell, with the atoms held. Those are the states that were stable in r²SCAN or might become so, and the hybrid hasn't tested any other charge. The valence-band top is the perfect cell's highest level, moved by r²SCAN's step from its k-point to the true top, and the gap of 0.8 eV is HSE06's by our DFT code. These values leave out spin–orbit coupling, which narrows the ground state's gap by 0.04 eV.", "As the Fermi level rises through the gap, the defect's charge goes from 0 to −1. (0/−1) lies 0.29 eV above the valence-band top and 0.56 eV below the conduction-band bottom. No positive state was found to be stable in the gap (though the crossing (+2/0) lies only 0.17 eV inside the valence band).", "Counting from the valence-band top, the study from r²SCAN's energies, in the same gap, has (0/−1) at 0.05 eV.", "At a charge of −1, it has 1 Si at 1.68 Å, 1 Cu at 1.94 Å, 1 Ag at 2.24 Å and 1 Hg at 2.28 Å, where Se had 1 Si at 2.30 Å, 1 Cu at 2.41 Å, 1 Ag at 2.63 Å and 1 Hg at 2.72 Å, and lies 0.3 Å off the site. At a charge of 0, with one unpaired electron and 49% of the atoms' spin on one Cu and one N, it has 1 Si at 1.69 Å, 1 Cu at 1.93 Å, 1 Ag at 2.24 Å and 1 Hg at 2.29 Å, where Se had 1 Si at 2.30 Å, 1 Cu at 2.41 Å, 1 Ag at 2.63 Å and 1 Hg at 2.72 Å, and lies 0.3 Å off the site.", "At a charge of +1, HSE06 leaves a force of 0.7 eV/Å, net of any in the perfect cell, on an atom of a localised state that misses being stable by 0.36 eV, so that state might gain up to some tenths of an eV by relaxing."]}, "run_times": {"this_property": ["Our DFT code, r²SCAN single point (8 atoms, 4×4×4 k-mesh): 10 s on 4 vCPUs (AMD EPYC).", "Our DFT code, HSE06 single point with band energies, 2 runs (8 atoms, 75 k-points): 58 s (bands at 2 k-points) and 87 s (bands at 3 k-points) on 16 vCPUs (AMD EPYC).", "Our DFT code, HSE06 single point (8 atoms, 75 k-points): 43 s on 16 vCPUs (AMD EPYC).", "Our DFT code, r²SCAN single point with band energies (8 atoms, 5×5×5 k-mesh, bands at 4 k-points): 13 s on 4 vCPUs (AMD EPYC).", "Our DFT code, r²SCAN DFPT permittivity and Born charges with their ground state (8 atoms, 4×4×4 k-mesh): 3.9 min on 16 vCPUs (AMD EPYC).", "Our DFT code, r²SCAN DFPT Γ-point phonons with their ground state (8 atoms, 4×4×4 k-mesh): 9.1 min on 16 vCPUs (AMD EPYC).", "pydefect, finite-size charge corrections, 16 runs: 2 to 4 s each on 4 vCPUs, summing to 40 s.", "Its runs, timed or not, include those on the perfect crystal, and the semilocal search for the defect's structures."]}}